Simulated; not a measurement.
{"formula": "Ba2CaB2S6", "space_group": "C2/m", "property": "elastic stiffness", "method": {"name": "r²SCAN, from the stresses under strains of about 1% with the atoms relaxed, at 0 K", "program": "dft", "known_error": "In our tests of r²SCAN on semiconductors and insulators without moments, the bulk modulus was typically 6% from the measured one (167 crystals), and the shear modulus 4%, mostly too high (57)."}, "notes": ["The constants are the independent ones, in Voigt's notation, with x along a and y in the plane of a and b.", "The first three moduli are a polycrystal's, as Hill's means of Reuss's and Voigt's bounds, and they give the sound speeds and the Debye temperature. The hydrostatic bulk modulus is a single crystal's, in the limit of zero pressure. The minimum conductivity is Cahill's estimate of what vibrations alone would carry in the same solid fully disordered, at high temperature, and isn't the crystal's.", "An elastically stable crystal can still have unstable vibrations.", "The remaining notes are on the crystal's structure and ground state.", "The gap in r²SCAN is typically 20 to 30% too narrow, by our tests."], "caution": "Some of these results are doubtful; see the notes after them.", "values": {"bulk_modulus_GPa": 42.4, "shear_modulus_GPa": 18.4, "young_modulus_GPa": 48.2, "poisson_ratio": 0.31, "elastically_stable": true, "elastic_constants_GPa": {"C11": 99.3, "C12": 18.7, "C13": 25.6, "C22": 106, "C23": 27.8, "C33": 49.9, "C44": 7.1, "C55": 18.7, "C66": 25.0, "C15": 10.0, "C25": -2.5, "C35": -3.5, "C46": 4.4}, "density_g_per_cm3": 3.3, "hydrostatic_bulk_modulus_GPa": 40.4, "bulk_modulus_bounds_GPa": [40.4, 44.4], "shear_modulus_bounds_GPa": [14.3, 22.4], "universal_anisotropy_index": 2.9, "bulk_over_shear_modulus": 2.31, "young_moduli_along_x_y_z_GPa": [78.4, 90.7, 36.7], "linear_compressibilities_along_x_y_z_per_TPa": [5.34, 4.61, 14.8], "longitudinal_sound_speed_km_per_s": 4.5, "transverse_sound_speed_km_per_s": 2.36, "mean_sound_speed_km_per_s": 2.64, "debye_temperature_K": 272, "minimum_lattice_thermal_conductivity_W_per_m_K": 0.61}, "structure": {"cell": {"a": 11.569, "b": 6.582, "c": 8.014, "beta": 119.38}, "sites": [["Ba", "4i", 0.2086, 0, 0.7064], ["Ca", "2a", 0, 0, 0], ["B", "4i", 0.4525, 0, 0.2498], ["S", "4i", 0.2747, 0, 0.1555], ["S", "8j", 0.0442, 0.2624, 0.2982]], "relaxed_in": "r²SCAN", "starting_structure": "a calculated one from the Open Quantum Materials Database"}, "ground_state": {"method": "r²SCAN", "program": "dft", "energy_above_hull_meV_per_atom": 31, "magnetic_order": "none"}, "notes_on_the_results": {"notes": ["The crystal is so anisotropic that its polycrystal's shear modulus, and what follows from that, is only a rough guide."]}, "run_times": {"this_property": ["r²SCAN relaxation in a fixed cell for the elastic constants, 9 runs (11 atoms, 72 k-points): from 8 s to 14 s (both of those: 5 steps) on 16 vCPUs (AMD EPYC), summing to 99 s."]}}